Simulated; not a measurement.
{"formula": "CdNpTiO6", "space_group": "P-31c", "property": "Bader charges", "method": {"name": "r²SCAN+U (U = 1 eV on Np and 1.4 eV on Ti), with Bader's analysis of the density", "program": "our DFT code", "known_error": "In our tests on over 100 crystals, our DFT code's and VASP's mean charges of an element differed by 0.01 e in the median, and by about 0.3 e at most, in perchlorates, where our DFT code's match a calculation with all the electrons."}, "notes": ["A Bader charge is not an oxidation state: in a salt it's usually smaller, and in an alloy it also counts how the atoms share the space.", "Our own script averages the atoms' charges, and gives any maximum of the density on a bond between two like atoms of a non-metal or metalloid to those atoms.", "The values leave out spin–orbit coupling.", "The remaining notes are on the crystal's structure and ground state.", "The ground state's moments on neptunium are the spins alone, without the orbital moments that spin–orbit coupling brings. The real moments on neptunium, and their order, may be quite different, or they may vanish.", "r²SCAN+U can choose the wrong magnetic order, or give one to a crystal that really has none."], "caution": "The crystal's structure or ground state is in some doubt; see the notes after the results.", "structure": {"cell": {"a": 5.378, "c": 9.377}, "sites": [["Cd", "2b", 0, 0, 0], ["Np", "2c", "1/3", "2/3", 0.25], ["Ti", "2d", "2/3", "1/3", 0.25], ["O", "12i", 0.0127, 0.3677, 0.6385]], "relaxed_in": "r²SCAN+U (U = 1 eV on Np and 1.4 eV on Ti)", "starting_structure": "a calculated one from the Alexandria database"}, "values": {"mean_charges_e": {"Cd": 1.44, "Np": 2.82, "Ti": 2.35, "O": -1.1}, "mean_basin_volumes_Å3": {"Cd": 14.8, "Np": 14.1, "Ti": 6.9, "O": 13.6}}, "ground_state": {"method": "r²SCAN+U", "program": "our DFT code", "energy_above_hull_meV_per_atom": 40, "magnetic_order": "ferromagnetic", "kind_of_order_is_decided_in_this_method": false}, "notes_on_the_results": {"notes": ["The remaining notes are on the crystal's structure and ground state.", "The magnetic order is undecided, since the lowest states are too close to rank with confidence.", "The gap depends on the order: in r²SCAN+U and on the same k-points, another state, with opposed spins and no net moment, has a gap that is 0.12 eV wider."]}, "run_times": {"this_property": ["Our DFT code, r²SCAN+U single point with Bader charges (18 atoms, 196 k-points, spin-polarised): 25 s on 16 vCPUs (Intel Xeon)."]}}